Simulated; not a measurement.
{"formula": "AgTe2Se", "space_group": "I4mm", "property": "surface energy and work function", "of": {"face": "(1 1 2)", "terminations": ["AgTe, with TeSe at 1.35 Å beneath it as cut", "TeSe, with AgTe at 1.35 Å beneath it as cut"]}, "method": {"name": "r²SCAN+rVV10 on a slab", "program": "dft", "known_error": "In our r²SCAN tests, work functions were 0.2 eV too low on average and up to 0.7 (37 faces of 16 crystals), and five elements' mean surface energies within 21% of measurement; compounds' are untested."}, "notes": ["The surface stress is rough: in our test on one face of a metal, it went from 0.8 to 1.9 N/m with the mesh and the thickness.", "The cut breaks 5.1 Ag–Te (2.96 Å), 5.1 Te–Se (2.96 Å), 2.6 Ag–Se (2.86 Å) and 2.6 Te–Te (2.89 Å) bonds per nm², for the two new faces together.", "The slab's two sides differ, so its energy and stress are their means, and any pair of numbers is in the order of the terminations.", "The slab is bare and stoichiometric. A learned potential (PET-OMat) chose its cut and starting positions, from which r²SCAN+rVV10 relaxed it, with its middle held. A reconstruction may have been missed, and no other thickness was tried.", "The values leave out spin–orbit coupling."], "caution": "Some of these results are doubtful; see the notes after them.", "values": {"mean_surface_energy_J_per_m2": 0.46, "work_function_eV": [4.9, 4.41], "mean_tensile_surface_stress_averaged_over_directions_N_per_m": -0.1, "outer_atoms_move_out_from_slab_middle_A": [{"Ag": -0.94, "Te": -0.25}, {"Te": -0.08, "Se": -0.23}]}, "structure": {"cell": {"a": 4.188, "c": 11.712}, "sites": [["Ag", "2a", 0, 0, 0], ["Te", "2a", 0, 0, 0.2553], ["Te", "2a", 0, 0, 0.5021], ["Se", "2a", 0, 0, 0.7562]], "relaxed_in": "r²SCAN+rVV10", "starting_structure": "a calculated one from the Alexandria database", "slab": {"atoms": 24, "thickness_A": 15.9, "surface_cell": {"a": 5.92, "b": 6.56, "gamma": 90.0}}}, "ground_state": {"method": "r²SCAN+rVV10", "program": "dft", "energy_above_hull_meV_per_atom": 39, "magnetic_order": "none"}, "notes_on_the_results": {"notes": ["Relaxing moves Ag atoms by up to 1.0 Å, so the values are of a face that has rearranged, and may no longer end as it was cut.", "The final run, on a finer mesh than the relaxation's, leaves forces of up to 0.16 eV/Å, so the moves are rough.", "Another cut of this face gives 0.41 J/m², as the mean of its two sides."]}, "run_times": {"this_property": ["The learned potential PET-OMat, first guess at the structure, which DFT may not use (4 atoms): 13 s on 4 vCPUs (AMD EPYC).", "The learned potential PET-OMat, screening and relaxations of candidate slabs, 3 runs (at most 112 atoms): from 38 s (1 face) to 3.0 min (12 faces) on 16 vCPUs (AMD EPYC), summing to 4.4 min.", "r²SCAN+rVV10 relaxation in a fixed cell, 4 runs (cell with vacuum): from 19 s (12 atoms, 81 k-points, 6 steps) to 3.9 min (24 atoms, 42 k-points, 9 steps) on 16 vCPUs (Intel Xeon), summing to 6.9 min.", "r²SCAN+rVV10 single point, 4 runs (cell with vacuum): from 23 s (12 atoms, 169 k-points) to 1.8 min (24 atoms, 90 k-points) on 16 vCPUs (Intel Xeon), summing to 4.2 min.", "r²SCAN+rVV10 single point, 3 runs (4 atoms): from 67 s (2,028 k-points) to 2.4 min (2,250 k-points) on 4 vCPUs (Intel Xeon), summing to 5.0 min.", "Together these used 4.5 vCPU-hours.", "These runs were for 4 cuts of its faces together."]}}